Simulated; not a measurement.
{"formula": "Ga4SnSb2Se", "space_group": "I-42m", "property": "Seebeck coefficient against doping and temperature", "of": {"carriers": "holes"}, "method": {"name": "Boltzmann equation at a constant relaxation time, on HSE06's bands with spin–orbit coupling, as our own script fitted them to its levels and r²SCAN's", "program": "The DFT code and BoltzTraP2 26.3.1", "known_error": "In our tests on 16 doped crystals with gaps under 1 eV in r²SCAN, it missed 66 measured coefficients by 20 μV/K in the median, and nine in ten by under 70."}, "notes": ["BoltzTraP2 interpolated the bands from 208 k-points that symmetry leaves distinct, and misses further points near the edges by about 2 meV.", "The undoped values hang on the gap, and the coefficient above all on the assumption that electrons and holes have the same relaxation time. At 300 and 600 K they hold only for a perfect crystal, since a real one's defects can outnumber so few carriers. At 300 K the coefficient can be tens of μV/K off, since the sums count no state over 18 kT from the Fermi level.", "Each mass is that of one parabolic band with as many holes and the same conductivity or Seebeck coefficient. Those are of the holes alone, and count the undoped crystal's own among them.", "The values without an axis are for grains of all orientations side by side.", "While one sign of carrier conducts, the coefficient depends on how the relaxation time changes with energy, and not on its length. The second set of values has scattering in proportion to the density of states, which in doped crystals missed measurements by more, nearly always falling short, and sometimes had the wrong sign.", "Doping only moves the Fermi level in the static crystal's bands, which is crude at 10²¹ per cm³. Phonon drag and polarons are left out, and whether the crystal can be so doped or so heated isn't calculated.", "The remaining notes are on the crystal's structure and ground state.", "The ground state's two gaps alone don't show whether spin–orbit coupling has inverted the bands.", "With spin–orbit coupling a gap in r²SCAN+rVV10 is usually too narrow, unless the bands are inverted, so it needn't be nearer the real one than the gap without."], "caution": "Some of these results are doubtful; see the notes after them.", "values": {"net_doping_per_cm3": [1e+18, 1e+19, 1e+20, 1e+21], "seebeck_coefficient_microvolt_per_K": {"300 K": [391, 214, 90, 37], "600 K": [519, 331, 167, 72], "900 K": [118, 397, 229, 102]}, "seebeck_coefficient_with_scattering_by_density_of_states_microvolt_per_K": {"300 K": [285, 120, 39, 8], "600 K": [374, 228, 86, 18], "900 K": [-279, 231, 131, 32]}, "seebeck_coefficient_by_axis_microvolt_per_K": {"a": {"300 K": [407, 223, 88, 38], "600 K": [522, 333, 166, 72], "900 K": [116, 397, 228, 100]}, "c": {"300 K": [367, 197, 94, 35], "600 K": [513, 328, 170, 71], "900 K": [123, 397, 230, 104]}}, "conductivity_over_relaxation_time_1e18_per_ohm_m_s": {"300 K": [0.082, 0.75, 6.0, 47], "600 K": [0.065, 0.63, 5.7, 46], "900 K": [0.12, 0.57, 5.3, 44]}, "conductivity_over_relaxation_time_by_axis_1e18_per_ohm_m_s": {"a": {"300 K": [0.074, 0.71, 6.0, 46], "600 K": [0.063, 0.62, 5.6, 45], "900 K": [0.12, 0.56, 5.2, 43]}, "c": {"300 K": [0.098, 0.83, 6.1, 49], "600 K": [0.069, 0.67, 5.9, 48], "900 K": [0.12, 0.6, 5.6, 47]}}, "undoped_seebeck_coefficient_microvolt_per_K": {"300 K": -693, "600 K": -349, "900 K": -244}, "undoped_seebeck_coefficient_with_scattering_by_density_of_states_microvolt_per_K": {"300 K": -966, "600 K": -478, "900 K": -324}, "undoped_seebeck_coefficient_by_axis_microvolt_per_K": {"a": {"300 K": -717, "600 K": -350, "900 K": -247}, "c": {"300 K": -653, "600 K": -347, "900 K": -237}}, "undoped_conductivity_over_relaxation_time_1e18_per_ohm_m_s": {"300 K": 8.1e-06, "600 K": 0.0092, "900 K": 0.14}, "undoped_conductivity_over_relaxation_time_by_axis_1e18_per_ohm_m_s": {"a": {"300 K": 7.7e-06, "600 K": 0.0089, "900 K": 0.13}, "c": {"300 K": 8.9e-06, "600 K": 0.0098, "900 K": 0.14}}, "undoped_carriers_of_each_sign_per_cm3": {"300 K": 18000000000000.0, "600 K": 3.1e+16, "900 K": 5.7e+17}, "fermi_level_below_the_valence_band_top_eV": {"300 K": [-0.05, 0.02, 0.13, 0.41], "600 K": [-0.17, -0.05, 0.11, 0.39], "900 K": [-0.3, -0.14, 0.06, 0.37]}, "conductivity_mass_in_electron_masses": {"300 K": [0.34, 0.37, 0.47, 0.6], "600 K": [0.44, 0.44, 0.49, 0.61], "900 K": [0.5, 0.5, 0.53, 0.64]}, "seebeck_mass_in_electron_masses": {"300 K": [0.45, 0.5, 0.68, 1.2], "600 K": [0.64, 0.65, 0.77, 1.2], "900 K": [0.79, 0.8, 0.88, 1.2]}, "highest_power_factor_over_relaxation_time_1e10_W_per_m_K2_s": {"300 K": 6.4, "600 K": 24, "900 K": 46}, "doping_at_that_power_factor_per_cm3": {"300 K": 1e+21, "600 K": 1e+21, "900 K": 1e+21}, "seebeck_coefficient_at_that_power_factor_microvolt_per_K": {"300 K": 37, "600 K": 72, "900 K": 102}, "with_a_coefficient_of_at_least_100_microvolt_per_K": {"highest_power_factor_over_relaxation_time_1e10_W_per_m_K2_s": {"300 K": 4.8, "600 K": 21}, "doping_at_that_power_factor_per_cm3": {"300 K": 8e+19, "600 K": 4e+20}, "seebeck_coefficient_at_that_power_factor_microvolt_per_K": {"300 K": 101, "600 K": 101}}, "gap_of_these_bands_eV": 0.59}, "structure": {"cell": {"a": 6.032, "c": 12.081}, "sites": [["Ga", "8i", 0.2473, 0.2473, 0.3778], ["Sn", "2a", 0, 0, 0], ["Sb", "4d", 0, 0.5, 0.25], ["Se", "2b", 0, 0, 0.5]], "relaxed_in": "r²SCAN+rVV10", "starting_structure": "a calculated one from the Alexandria database"}, "ground_state": {"method": "r²SCAN+rVV10", "program": "dft", "energy_above_hull_meV_per_atom": 47, "magnetic_order": "none"}, "notes_on_the_results": {"notes": ["The bands are r²SCAN's, corrected by a fit to HSE06's own levels at 39 k-points. Near the edges the fit misses a point that is left out of it by about 6 meV, on average.", "The bands have a gap of 0.59 eV, against a gap of 0.23 eV in r²SCAN with spin–orbit coupling. HSE06 was made self-consistent on a thin k-mesh, which can widen a narrow gap by about 0.05 eV.", "Within 0.3 eV of their top, the valence bands have maxima at Γ (one valley).", "The undoped crystal's own electrons and holes change the coefficient by 10 μV/K or more up to 10¹⁹ per cm³ at 900 K, and the second set's often at heavier doping and lower temperature too. Those values hang on the gap, and on giving electrons and holes the same relaxation time.", "The highest power factor is sought among the dopings of 10¹⁷ to 10²¹ per cm³ that give the coefficient the carriers' own sign, and leave the Fermi level within 0.5 eV of the gap. At 300, 600 and 900 K it is still rising at one of those limits. At 300 and 600 K its coefficient is under 100 μV/K in size, so the carriers' own conduction of heat would leave a poor thermoelectric.", "The remaining notes are on the crystal's structure and ground state.", "In r²SCAN+rVV10, a gap as narrow as this crystal's is often half the real one, or less."]}, "run_times": {"this_property": ["r²SCAN single point, 2 runs (8 atoms): 7 s (75 k-points) and 12 s (200 k-points) on 4 vCPUs (AMD EPYC).", "r²SCAN single point with band energies, 3 runs (8 atoms, 5×5×5 k-mesh): from 8 s (bands at 3 k-points) to 19 s (bands at 70 k-points) on 4 vCPUs (AMD EPYC), summing to 38 s.", "r²SCAN+SOC single point with band energies, 6 runs (8 atoms, 5×5×5 k-mesh): from 10 s (bands at 4 k-points) to 58 s (bands at 104 k-points) on 16 vCPUs, summing to 2.8 min.", "Gaussian-process model of a hybrid's correction to the bands, 3 runs: 2 s each on 4 vCPUs (AMD EPYC), summing to 6 s.", "HSE06+SOC single point with band energies, 2 runs (8 atoms, 16 k-points, light settings): 2.9 min (bands at 19 k-points) and 4.0 min (bands at 15 k-points) on 16 vCPUs (AMD EPYC).", "BoltzTraP2, band interpolation and Boltzmann transport (8 atoms, 12 bands, 208 irreducible k-points): 10 s on 4 vCPUs (AMD EPYC).", "BoltzTraP2, band interpolation and search for valleys (8 atoms, 12 bands, 208 irreducible k-points): 10 s on 4 vCPUs (AMD EPYC).", "Together these used 2.7 vCPU-hours."]}}